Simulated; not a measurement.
{"formula": "Li4V5O10", "space_group": "P1", "property": "Bader charges", "method": {"name": "r²SCAN+U (U = 1 eV on V), with Bader's analysis of the density", "program": "our DFT code", "known_error": "In our tests on over 100 crystals, our DFT code's and VASP's mean charges of an element differed by 0.01 e in the median, and by about 0.3 e at most, in perchlorates, where our DFT code's match a calculation with all the electrons."}, "notes": ["Sites are numbered by element in the order of the structure's list, and are given only where an element's atoms differ by 0.05 e or more.", "A Bader charge is not an oxidation state: in a salt it's usually smaller, and in an alloy it also counts how the atoms share the space.", "Our own script averages the atoms' charges, and gives any maximum of the density on a bond between two like atoms of a non-metal or metalloid to those atoms.", "The remaining notes are on the crystal's structure and ground state.", "In our tests on oxides, the gap in r²SCAN with a U missed measured ones by 0.5 eV on average, and was about as often too wide as too narrow.", "r²SCAN+U can choose the wrong magnetic order, or give one to a crystal that really has none."], "values": {"mean_charges_e": {"Li": 0.9, "V": 1.95, "O": -1.34}, "charges_of_unlike_sites_e": {"V1": 1.93, "V2": 2.11, "V3": 1.89, "V4": 1.89, "V5": 1.95, "O1": -1.34, "O2": -1.38, "O3": -1.21, "O4": -1.39, "O5": -1.33, "O6": -1.34, "O7": -1.34, "O8": -1.33, "O9": -1.34, "O10": -1.37}, "mean_basin_volumes_Å3": {"Li": 2.9, "V": 7.6, "O": 12.9}}, "structure": {"cell": {"a": 5.048, "b": 5.13, "c": 7.659, "alpha": 71.52, "beta": 72.23, "gamma": 80.99}, "sites": [["Li", "1a", 0, 0, 0], ["Li", "1a", 0.0053, 0.8392, 0.3788], ["Li", "1a", 0.004, 0.3774, 0.2066], ["Li", "1a", 0.4873, 0.1007, 0.2969], ["V", "1a", 0.0141, 0.6133, 0.778], ["V", "1a", 0.4982, 0.7006, 0.1024], ["V", "1a", 0.5157, 0.93, 0.6728], ["V", "1a", 0.5106, 0.3003, 0.8929], ["V", "1a", 0.5313, 0.5101, 0.4718], ["O", "1a", 0.2726, 0.8227, 0.5453], ["O", "1a", 0.2721, 0.6655, 0.9225], ["O", "1a", 0.2854, 0.4843, 0.3057], ["O", "1a", 0.2881, 0.0534, 0.1213], ["O", "1a", 0.2911, 0.2832, 0.7269], ["O", "1a", 0.7243, 0.1615, 0.4412], ["O", "1a", 0.73, 0.9336, 0.8546], ["O", "1a", 0.7464, 0.5717, 0.6473], ["O", "1a", 0.7449, 0.7457, 0.2405], ["O", "1a", 0.7637, 0.3881, 0.0189]], "relaxed_in": "r²SCAN+U (U = 1 eV on V)", "starting_structure": "a calculated one from the Materials Project"}, "ground_state": {"method": "r²SCAN+U", "program": "our DFT code", "energy_above_hull_meV_per_atom": 42, "magnetic_order": "antiferromagnetic"}, "run_times": {"this_property": ["Our DFT code, r²SCAN+U single point with Bader charges (38 atoms, 192 k-points, spin-polarised): 7.4 min on 16 vCPUs (Intel Xeon)."]}}